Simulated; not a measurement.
{"formula": "EuTe", "space_group": "Fm-3m", "property": "the elastic constants, and the bulk, shear and Young's moduli", "method": {"name": "small strains, starting from the crystal as relaxed in r²SCAN+rVV10", "program": "our DFT code", "run_in": "r²SCAN+rVV10", "as_run": ["Our DFT code strained the relaxed crystal, in r²SCAN+rVV10."], "in_general": "The cell is strained slightly along each independent direction, its atoms are relaxed, and the elastic constants are read from the stresses, in the ground state's own method and magnetic order. The moduli are Hill's means for a dense polycrystal at 0 K. They say how a perfect crystal gives at first, and nothing of when it yields or breaks. Our DFT code, VASP or ABINIT gives the forces and stresses, and our own scripts fit the constants to them. Outside our DFT code they also relax the atoms, and they correct VASP's stress for its cutoff.", "caveats": ["The ground state's runs didn't search the filling of the open d or f shell, so a state of lower energy, perhaps with a gap, may have been missed."]}, "notes": ["Our DFT code strained the relaxed crystal, in r²SCAN+rVV10."], "values": {"bulk_modulus_in_GPa": 38, "shear_modulus_in_GPa": 27, "Young's_modulus_in_GPa": 65}, "structure": {"cell": {"a": 6.507}, "sites": [["Eu", "4a", 0, 0, 0], ["Te", "4b", 0.5, 0.5, 0.5]], "relaxed_in": "r²SCAN+rVV10", "starting_structure": "a measured one from the Crystallography Open Database"}, "notes_on_the_results": {"notes": ["Elastic constants in GPa (atoms relaxed under strains of about 2%): C₁₁ = 104, C₁₂ = 4.9, C₄₄ = 17.1.", "A polycrystal, by Hill's mean: bulk modulus 37.8 GPa, shear modulus 26.6 GPa, Young's modulus 64.6 GPa, Poisson's ratio 0.22."]}, "run_times": {"this_calculation": ["Our DFT code, r²SCAN+rVV10 relaxation in a fixed cell for the elastic constants, 3 runs (2 atoms, 18×18×18 k-mesh, spin-polarised, 1 step): 16 to 49 s each on 16 vCPUs (Intel Xeon), summing to 1.9 min."]}}